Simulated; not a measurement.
{"material": "A free film of monoclinic (P2₁/c) Hf0.5Zr0.5O2 with (101) faces, 5 layers of cations thick, at its crystal's own lattice, bare", "series": ["A free film of monoclinic (P2₁/c) Hf0.5Zr0.5O2 with (101) faces, at its crystal's own lattice, bare. What changes is the thickness.", "A free film of Hf0.5Zr0.5O2 with faces that come from the fluorite cube's {110}, 5 layers of cations thick, at its crystal's own lattice, bare. What changes is the phase and its face.", "A free film of a compound in the phase monoclinic (P2₁/c) with (101) faces, 5 layers of cations thick, at its crystal's own lattice, bare. What changes is the compound."], "method": "Plane-wave PAW DFT in VASP 6.6.1, with static nuclei and a 600 eV cutoff, on a neutral periodic film of Hf5Zr5O20 with 14 Å of vacuum and a dipole correction. It was cut from the crystal's r²SCAN+rVV10 structure (indexed on a cell of 5.107, 5.209 and 5.268 Å at 90.0°, 99.2° and 90.0°), with a face of 5.209 × 7.902 Å at 90.0°. Hf and Zr fill alternate planes, which cross the film. Energies are on a 2×1 k-mesh that is shifted off Γ. Levels are on a 2×2 one with Γ, which can miss a band's edge, and so are HSE06's energies, as differences from r²SCAN+rVV10's. One-shot HSE06 is HSE06's energy and levels on r²SCAN+rVV10's orbitals, without self-consistency. There is no vibrational energy, substrate or electrode. The learned potential PET-MAD, with an electrostatic term of ours, relaxed 1211 arrangements of a face on 3 cuts of the crystal, with the inside held, and then 37 whole films. It also relaxed 5 starts made from the forms that like films take at another thickness or strain, in a smaller cell or in a like compound, or from its own with Hf and Zr exchanged. With steps from PET-MAD, r²SCAN+rVV10 relaxed 1 structure. No larger cell was searched, and no other phase unless this film or a like one fell into it. Every atom was free, with no symmetry. The other functionals' values are single points on that structure and on its crystal's. By our own marks, a film keeps its phase if at most a twentieth of its middle layers' bonds break, as few are new, and as vectors they lie within 0.42 Å of the crystal's on average. A bond that moves by over 1.2 Å counts as broken.", "known_errors": ["r²SCAN+rVV10's bare surface energies, as means over Wulff shapes, against 17 measured on oxides, nearly all by calorimetry on powders: 28% off on average (our mark is 25%), and 7 are too large in size; the changes between them are 79% off (mark 50%), and 37 of 49 go the right way. This missed our marks. The measurements disagree too: monoclinic ZrO2 has 3.45 J/m² by its heat of solution (Radha et al., 2009), and 1.93 by that of adsorbing water (Drazin and Castro, 2015).", "r²SCAN+rVV10's shifts of the outer atoms, against 18 from diffraction on TiO2, Al2O3, MgO and ZnO: 64% off on average (our mark is 40%), and 12 are too large in size; 16 of 18 have the right sign. This missed our marks.", "The crystals' ionisation energies in HSE06, one-shot or self-consistent, against 9 from photoemission on oxides and GaN: 7% off on average (our mark is 10%), and 3 are too large in size; the changes between them are 71% off (mark 50%), and 24 of 27 go the right way. This missed our marks.", "A search with twice the effort, from another seed, found a lower form, by over 0.02 J/m², in 0 of 40 bare films that keep their phase. The largest gain was 0.00 J/m², or 0% of their mean surface energy.", "The records give the forms so found, but a film with no such start may have missed as much.", "In PBEsol, Quantum ESPRESSO's energies for each area differ from VASP's by 1.1% on average, in 82 of our bare films.", "On average over the 306 of our bare Hf0.5Zr0.5O2 films that had both, one-shot HSE06 differs from self-consistent HSE06 by 0.2% in the energy for each area, +0.05 eV (+0.6%) in the ionisation energy and +0.13 eV (+2.4%) in the gap."], "thickness_at_the_crystal's_density_nm": 0.84, "r²SCAN+rVV10_phase": "Of the 42 bonds that its middle has as cut, it has broken 2, and it has made 0 new. As vectors they lie 0.38 Å from the crystal's. The coordination there is 6.6. So it keeps its phase.", "energies": {"about": "The film's energy over that of its crystal, for the area of its two faces, so it's their mean.", "surface_energy_J_per_m2": {"r²SCAN+rVV10": 1.993, "r²SCAN": 1.746, "PBEsol": 1.666, "LDA": 1.945, "one-shot HSE06": 1.596, "HSE06": 1.594, "spread_as_percent_of_the_main_value": 20}, "the_compound's_usual_phase": "monoclinic (P2₁/c)", "the_film's_energy_over_that_phase's_crystal_meV_per_cation": {"r²SCAN+rVV10": 1024.2, "r²SCAN": 897.1, "PBEsol": 856.0, "LDA": 999.2, "one-shot HSE06": 820.2, "HSE06": 819.0}}, "r²SCAN+rVV10_stress": {"about": "The film's stress beyond its crystal's, as the mean of its two faces. It's positive where a face would shrink, and x is along the cell's first axis.", "surface_stress_N_per_m": {"xx": 1.8, "yy": 0.95, "xy": 0.75}}, "levels_eV": {"the_top's_vacuum_over_the_bottom's": {"r²SCAN+rVV10": -0.7, "r²SCAN": -0.7, "PBEsol": -0.65, "LDA": -0.66, "HSE06": -0.74}, "about_the_edges": "Against the vacuum beside each face. The film's own edges are its last filled and first empty levels, wherever in the film they lie. The crystal's edges are those of the bulk, placed by the mean potential at the middle layers' cations, so they leave out surface states and confinement.", "the_film's_own_edges": {"r²SCAN+rVV10": {"top": {"ionisation_energy": 6.6, "electron_affinity": 2.2}, "bottom": {"ionisation_energy": 7.29, "electron_affinity": 2.89}, "gap": 4.4}, "one-shot HSE06": {"top": {"ionisation_energy": 7.36, "electron_affinity": 1.72}, "bottom": {"ionisation_energy": 8.06, "electron_affinity": 2.42}, "gap": 5.64}, "HSE06": {"top": {"ionisation_energy": 7.29, "electron_affinity": 1.76}, "bottom": {"ionisation_energy": 8.03, "electron_affinity": 2.51}, "gap": 5.52}}, "the_crystal's_edges": {"r²SCAN+rVV10": {"top": {"ionisation_energy": 6.6, "electron_affinity": 2.33}, "bottom": {"ionisation_energy": 7.3, "electron_affinity": 3.03}, "gap": 4.27}, "one-shot HSE06": {"top": {"ionisation_energy": 7.34, "electron_affinity": 1.89}, "bottom": {"ionisation_energy": 8.03, "electron_affinity": 2.58}, "gap": 5.45}, "HSE06": {"top": {"ionisation_energy": 7.27, "electron_affinity": 1.92}, "bottom": {"ionisation_energy": 8.02, "electron_affinity": 2.67}, "gap": 5.35}}}, "r²SCAN+rVV10_structure": {"about": "Coordinations are Hoppe's effective ones, with their weighted bond lengths. An anion's charge is Bader's, with its hydrogens'. A face's anions are those down to 1.2 Å under its outer layer of cations.", "space_group_within_0.05_A": "P1", "its_cut_leaves_two_like_faces": true, "the_crystal": {"coordination": 6.7, "bond_A": 2.134, "bader_charge_e": 2.66, "anions": ["4 O on 3 cations at 2.09 Å, -1.31 e", "4 O on 4 cations at 2.20 Å, -1.36 e"]}, "layers_of_cations_from_the_top": {"coordination": [4.8, 5.9, 6.6, 5.3, 4.7], "bond_A": [2.031, 2.109, 2.143, 2.076, 2.034], "bader_charge_e": [2.56, 2.65, 2.66, 2.64, 2.57]}, "spacings_between_them_A": [1.149, 2.059, 1.861, 1.357], "their_changes_from_the_crystal's_percent": [-31.7, 22.7, 10.6, -19.2], "each_face's_anions_and_any_foreign_ones_inside": {"top": ["2 O on 2 cations at 1.98 Å, -1.26 e", "2 O on 3 cations at 2.12 Å, -1.32 e", "1 O on 4 cations at 2.18 Å, -1.35 e"], "bottom": ["3 O on 2 cations at 1.99 Å, -1.26 e", "1 O on 3 cations at 2.10 Å, -1.30 e", "1 O on 4 cations at 2.21 Å, -1.38 e"]}, "cell_A": [[5.209, 0.0, 0.0], [0.0, 7.902, 0.0], [0.0, 0.0, 22.0]], "fractional_positions": {"O": "0.6829 0.4663 0.6808; 0.2077 0.8319 0.6699; 0.2537 0.2374 0.6660; 0.7243 0.8568 0.6495; 0.2349 0.5720 0.5990; 0.7699 0.1896 0.5948; 0.7452 0.5904 0.5705; 0.1792 0.9948 0.5695; 0.2294 0.3129 0.5318; 0.6818 0.9307 0.5215; 0.3020 0.7225 0.4990; 0.7666 0.3392 0.4776; 0.2528 0.0565 0.4418; 0.8251 0.6725 0.4373; 0.2249 0.4631 0.4180; 0.7616 0.0585 0.4115; 0.3020 0.7897 0.3687; 0.7352 0.4128 0.3452; 0.2954 0.1826 0.3301; 0.8607 0.8131 0.3192", "Zr": "0.9254 0.6362 0.6528; 0.4424 0.8051 0.5854; 0.9476 0.1235 0.5032; 0.5004 0.2891 0.3990; 0.9807 0.6020 0.3578", "Hf": "0.0184 0.0488 0.6471; 0.4852 0.3571 0.6101; 0.0429 0.5246 0.5051; 0.5326 0.8448 0.4401; 0.0781 0.9975 0.3579"}}, "run_times": ["a crystal's r²SCAN+rVV10 relaxation in VASP, with steps from PET-MAD, 5 runs (12 to 24 atoms): 246 to 776 s each on 16 vCPUs (AMD EPYC, Intel Xeon).", "a search of the faces with the learned potential PET-MAD, 4 runs (30 atoms): 239 to 403 s each on 16 vCPUs (AMD EPYC, Intel Xeon).", "a film's r²SCAN+rVV10 relaxation in VASP, with steps from PET-MAD (30 atoms): 318 s on 16 vCPUs (AMD EPYC).", "relaxations with the learned potential PET-MAD, 3 runs (30 atoms): 27 to 56 s each on 8 vCPUs (AMD EPYC, Intel Xeon).", "a film's single points in VASP, in r²SCAN+rVV10, r²SCAN, PBEsol and the LDA, with Bader's charges by critic2 (30 atoms): 298 s on 16 vCPUs (AMD EPYC).", "a film's one-shot HSE06 single point in VASP, after one in r²SCAN+rVV10 (30 atoms): 257 s on 16 vCPUs (Intel Xeon).", "a film's HSE06 single point in VASP, after one in r²SCAN+rVV10 (30 atoms): 1,636 s on 32 vCPUs (AMD EPYC).", "a crystal's single points in VASP, in r²SCAN+rVV10, r²SCAN, PBEsol and the LDA, with Bader's charges by critic2 (12 atoms): 245 s on 8 vCPUs (AMD EPYC).", "a crystal's one-shot HSE06 single point in VASP, after one in r²SCAN+rVV10, 2 runs (12 atoms): 210 to 292 s each on 8 vCPUs (AMD EPYC).", "a crystal's HSE06 single point in VASP, after one in r²SCAN+rVV10, 2 runs (12 atoms): 929 s each on 32 vCPUs (AMD EPYC, Intel Xeon).", "a crystal's single points in VASP, in r²SCAN+rVV10, r²SCAN, PBEsol and the LDA, with Bader's charges by critic2 (12 atoms): 322 s on 16 vCPUs (AMD EPYC)."]}